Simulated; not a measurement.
{"material": "amorphous SiO₂/largely crystalline HfO₂ with an oxide layer of 75% Al and 25% Ga", "family": "dipole layers between amorphous silica and largely crystalline hafnia", "design": {"dopant": "Ga", "codopant": "Al", "share": 75}, "added_cations_1e14_per_cm2": {"Al": 5.44, "Ga": 1.81}, "method": "Learned potentials made this structure. NEP89 quenched the two films, and PET-MAD relaxed them, and then, with every mass set to 25 u, melted the middle of the stack at 5000 K, held it at 3200 K for 4.5 ps, cooled it to 1400 K in 9 ps and then to 100 K, and relaxed it. r²SCAN at 500 eV (PAW, Γ point, dipole correction) then relaxed it for up to 12 steps, towards 0.12 eV/Å. Atoms tagged 0 stayed where the potentials put them, and those tagged 2 moved as one body. The undoped stacks' and crystalline oxides' values were calculated beforehand in the DFT code, with the same PAW files. A threshold shift is the vacuum step of a blank, which is the same stack with a layer of HfO₂, less this stack's.", "check_against_measurements": "This method missed its check: for six elements, differences between mean shifts were 0.32 V off, where 0.25 was allowed and predicting no change gives 0.44. That supports a large change's direction, and not its size. The other quantities are unchecked. Measured with Al alone, in other stacks: +40 mV for each 10¹⁴/cm² (Suarez-Segovia et al., IEEE Electron Device Letters), and +0.12 V for 0.56 nm of its oxide (Zheng et al., IEEE Transactions on Electron Devices, 2022). No measured shift was compared for Ga.", "limits": "There is no silicon channel, gate metal or fixed charge, and the layer was put at the interface by hand. The potentials have no explicit long-range electrostatics. PET-MAD's energies favour large dipoles more than r²SCAN's do, so it probably exaggerates differences between layers. The slab's free faces can set its gap. The melt's height is fixed by an assumed volume for each oxide, which the added thickness mostly repeats.", "note": "This is one small glass. Its step scatters from glass to glass by 0.6 to 1.2 V, depending on the layer, so only the mean of many is a prediction. A state's shares are as the DFT code divides it among the atoms, and another division would give other shares.", "zero_of_the_shifts": "The blank only adds HfO₂ to HfO₂, which should shift nothing, yet its vacuum step lies 0.26 ± 0.05 V from that of the stack with no layer, for an unknown cause. So the zero of these shifts is unsure by about that much, and those from the blank were mostly more negative than the measured ones.", "threshold_shift_of_all_cells_V": {"mean": 0.193, "standard_error": 0.076, "cells": 128, "mean_from_the_stack_with_no_layer": 0.458}, "r2SCAN": {"vacuum_step_hafnia_less_silica_eV": -0.613, "slab_gap_eV": 4.316, "highest_filled_state_shares": {"O": 0.95, "Si": 0.0, "Hf": 0.04, "Al": 0.01, "Ga": 0.0}, "lowest_empty_state_shares": {"O": 0.39, "Si": 0.0, "Hf": 0.59, "Al": 0.01, "Ga": 0.0}, "threshold_shift_V": -1.163, "largest_force_left_eV_per_angstrom": 0.096, "dopants": {"Al": {"effective_coordination_number": 4.4, "oxygen_bond_angstrom": 1.819, "share_of_its_oxygens_on_Si": 0.16, "share_of_its_oxygens_on_Hf": 0.89}, "Ga": {"effective_coordination_number": 3.98, "oxygen_bond_angstrom": 1.862, "share_of_its_oxygens_on_Si": 0.25, "share_of_its_oxygens_on_Hf": 0.75}}, "Si_O_Si_bridges": 44, "oxygens_on_one_Si": 8, "O_O_bonds": 0}, "structure_from_the_learned_potentials": {"cell_angstrom": [10.5, 10.5, 29.0], "elements": "O O Si O Si Si Si O O O O Si O O O O O O O Si O Si O Si O Si Si O O Si O Si O O O O O Si O O Si O Si Si O O Si O O O O Si Si O O O Si O Si O O O O O O O O Si O Si Si O O O O O Hf O O Hf Hf Hf O O Hf O O O O O Hf O O Hf Hf Hf Hf O O O O O Hf O Hf O O O Hf O O O O O O O Hf Hf Hf Hf Hf O Hf Hf O O O O O O Hf O O Hf O O O Hf O O Hf O O O O Al O Ga O O O O O Al Al O Ga Al Al Al O O O O", "tags": "10101110010010010110101010010010010000111011101000000100111001110110001011212111111121122221121212111121122121122222111111212111111121111221111111111111111111111111", "positions_angstrom": [[3.586, 1.336, 10.014], [4.858, 1.587, 7.665], [5.091, 6.991, 9.53], [4.294, 5.002, 6.743], [10.146, 1.293, 10.765], [3.304, 3.405, 13.126], [4.121, 9.687, 13.089], [9.667, 4.363, 6.148], [8.791, 8.791, 8.291], [9.166, 1.228, 12.067], [9.619, 6.216, 7.811], [8.195, 3.984, 6.768], [4.561, 6.192, 10.819], [8.882, 0.385, 5.196], [7.023, 5.058, 6.412], [1.152, 0.838, 10.973], [2.601, 3.229, 5.932], [2.945, 1.963, 12.498], [7.424, 2.395, 10.492], [2.325, 1.642, 6.032], [0.232, 8.573, 12.413], [7.65, 1.052, 6.042], [5.465, 8.681, 12.75], [9.894, 7.629, 8.547], [3.338, 10.014, 11.726], [5.708, 5.776, 7.0], [1.197, 8.036, 6.272], [5.384, 7.655, 18.144], [0.794, 8.129, 7.869], [0.125, 5.529, 6.717], [5.976, 8.231, 10.148], [8.999, 10.402, 8.297], [2.305, 1.253, 7.636], [6.43, 6.537, 15.706], [0.942, 1.291, 5.29], [7.701, 0.554, 7.594], [5.988, 5.991, 8.588], [3.509, 1.893, 8.542], [6.744, 0.002, 11.352], [9.412, 6.303, 12.545], [5.02, 5.538, 12.24], [0.524, 9.231, 5.419], [6.573, 8.9, 11.497], [2.726, 0.948, 11.305], [10.02, 2.796, 10.157], [8.339, 3.732, 8.365], [9.577, 7.746, 11.698], [3.242, 3.494, 8.552], [4.696, 9.592, 7.108], [5.389, 7.23, 6.338], [7.774, 2.646, 5.989], [4.857, 0.524, 6.407], [4.173, 8.086, 7.016], [8.401, 4.824, 10.696], [3.883, 7.493, 8.51], [3.593, 0.827, 5.423], [8.533, 3.436, 9.902], [2.268, 9.512, 17.33], [8.189, 5.203, 12.243], [1.544, 5.079, 7.377], [6.196, 0.616, 5.509], [8.786, 4.108, 13.276], [7.031, 1.978, 13.131], [9.964, 7.433, 10.159], [0.556, 6.672, 5.651], [9.345, 0.273, 9.804], [6.662, 5.643, 12.424], [10.387, 0.167, 5.776], [2.803, 8.039, 6.155], [2.924, 4.26, 7.147], [7.536, 1.356, 11.739], [10.269, 0.291, 7.387], [3.047, 0.948, 19.248], [8.528, 0.926, 20.948], [6.073, 4.48, 21.98], [5.213, 1.616, 16.473], [1.798, 6.227, 22.957], [4.985, 6.188, 20.538], [8.61, 0.764, 14.668], [1.494, 6.395, 19.315], [6.436, 5.956, 17.619], [6.443, 0.938, 14.904], [0.386, 9.354, 15.224], [8.474, 8.001, 21.036], [9.484, 0.978, 22.735], [4.992, 2.757, 20.508], [2.262, 1.241, 15.269], [6.072, 0.98, 21.987], [8.27, 2.728, 23.081], [3.128, 7.978, 22.918], [6.961, 6.233, 21.362], [7.812, 0.756, 17.346], [3.602, 6.78, 16.132], [1.799, 9.724, 22.96], [4.08, 7.978, 21.08], [6.962, 2.729, 21.362], [1.776, 2.584, 19.154], [8.268, 6.222, 23.077], [7.462, 6.43, 19.362], [1.52, 6.794, 17.422], [7.351, 2.795, 15.49], [10.182, 3.016, 18.762], [9.485, 4.478, 22.722], [4.821, 0.387, 13.867], [0.347, 4.748, 13.886], [3.124, 0.976, 22.908], [0.047, 2.72, 22.018], [0.502, 8.141, 19.846], [6.962, 9.73, 21.365], [8.485, 4.424, 20.911], [2.568, 6.326, 21.142], [8.267, 9.724, 23.088], [0.046, 6.226, 22.021], [0.046, 9.724, 22.03], [6.071, 7.98, 21.989], [0.759, 4.473, 23.794], [3.985, 4.48, 21.044], [4.052, 0.976, 21.057], [6.456, 9.254, 17.519], [9.169, 1.134, 18.999], [6.722, 2.873, 17.411], [7.025, 9.596, 15.518], [9.484, 7.978, 22.73], [9.063, 7.938, 19.09], [3.126, 4.48, 22.906], [10.014, 6.02, 19.019], [0.13, 1.079, 16.68], [2.556, 9.694, 21.107], [10.331, 2.876, 14.615], [2.367, 2.703, 17.219], [5.006, 7.528, 14.909], [9.91, 9.744, 18.243], [0.758, 0.978, 23.804], [9.085, 10.036, 16.154], [7.415, 9.551, 19.36], [1.132, 6.606, 14.491], [8.162, 8.2, 17.216], [1.798, 2.725, 22.955], [0.757, 7.973, 23.802], [5.013, 9.738, 20.513], [1.572, 9.765, 19.254], [2.456, 4.532, 19.402], [0.575, 0.951, 19.744], [2.555, 2.695, 21.11], [8.05, 8.322, 11.824], [0.994, 2.552, 15.946], [5.381, 4.303, 17.685], [9.039, 4.473, 19.079], [1.899, 4.246, 12.889], [1.257, 4.44, 15.699], [3.046, 7.984, 19.189], [3.765, 3.333, 14.655], [4.505, 4.009, 12.206], [3.579, 8.139, 17.445], [1.992, 6.032, 15.975], [7.978, 4.524, 17.555], [1.237, 8.347, 13.906], [8.616, 2.515, 14.224], [1.461, 10.449, 16.112], [3.605, 2.2, 15.983], [3.087, 8.787, 13.977], [4.699, 9.097, 16.338], [7.479, 2.5, 19.293], [4.373, 6.277, 13.491]]}, "structure_after_r2SCAN": {"cell_angstrom": [10.5, 10.5, 29.0], "elements": "O O Si O Si Si Si O O O O Si O O O O O O O Si O Si O Si O Si Si O O Si O Si O O O O O Si O O Si O Si Si O O Si O O O O Si Si O O O Si O Si O O O O O O O O Si O Si Si O O O O O Hf O O Hf Hf Hf O O Hf O O O O O Hf O O Hf Hf Hf Hf O O O O O Hf O Hf O O O Hf O O O O O O O Hf Hf Hf Hf Hf O Hf Hf O O O O O O Hf O O Hf O O O Hf O O Hf O O O O Al O Ga O O O O O Al Al O Ga Al Al Al O O O O", "tags": "10101110010010010110101010010010010000111011101000000100111001110110001011212111111121122221121212111121122121122222111111212111111121111221111111111111111111111111", "positions_angstrom": [[3.532, 1.338, 10.019], [4.858, 1.587, 7.665], [5.076, 6.975, 9.538], [4.294, 5.002, 6.743], [10.077, 1.308, 10.797], [3.185, 3.39, 13.19], [4.012, 9.636, 13.084], [9.667, 4.363, 6.148], [8.791, 8.791, 8.291], [9.079, 1.211, 12.083], [9.619, 6.216, 7.811], [8.195, 3.984, 6.768], [4.54, 6.17, 10.819], [8.882, 0.385, 5.196], [7.023, 5.058, 6.412], [1.086, 0.865, 10.99], [2.601, 3.229, 5.932], [2.892, 1.952, 12.517], [7.353, 2.402, 10.511], [2.325, 1.642, 6.032], [0.15, 8.518, 12.452], [7.65, 1.052, 6.042], [5.38, 8.684, 12.71], [9.894, 7.629, 8.547], [3.236, 10.007, 11.729], [5.708, 5.776, 7.0], [1.197, 8.036, 6.272], [5.189, 7.571, 18.244], [0.794, 8.129, 7.869], [0.125, 5.529, 6.717], [5.938, 8.233, 10.128], [8.999, 10.402, 8.297], [2.305, 1.253, 7.636], [6.225, 6.481, 15.807], [0.942, 1.291, 5.29], [7.701, 0.554, 7.594], [5.988, 5.991, 8.588], [3.509, 1.893, 8.542], [6.678, 0.004, 11.314], [9.301, 6.271, 12.546], [4.924, 5.547, 12.281], [0.524, 9.231, 5.419], [6.504, 8.906, 11.489], [2.664, 0.956, 11.314], [9.945, 2.822, 10.218], [8.339, 3.732, 8.365], [9.499, 7.714, 11.707], [3.242, 3.494, 8.552], [4.696, 9.592, 7.108], [5.389, 7.23, 6.338], [7.774, 2.646, 5.989], [4.857, 0.524, 6.407], [4.173, 8.086, 7.016], [8.273, 4.834, 10.701], [3.883, 7.493, 8.51], [3.593, 0.827, 5.423], [8.46, 3.446, 9.92], [2.07, 9.404, 17.412], [8.083, 5.168, 12.264], [1.544, 5.079, 7.377], [6.196, 0.616, 5.509], [8.667, 4.044, 13.276], [6.926, 1.923, 13.161], [9.928, 7.425, 10.164], [0.556, 6.672, 5.651], [9.316, 0.299, 9.796], [6.567, 5.623, 12.481], [10.387, 0.167, 5.776], [2.803, 8.039, 6.155], [2.924, 4.26, 7.147], [7.449, 1.35, 11.755], [10.269, 0.291, 7.387], [2.846, 0.838, 19.332], [8.308, 0.818, 21.058], [5.854, 4.364, 22.083], [5.05, 1.558, 16.517], [1.579, 6.11, 23.06], [4.777, 6.07, 20.631], [8.448, 0.682, 14.732], [1.301, 6.277, 19.419], [6.231, 5.877, 17.718], [6.299, 0.877, 14.964], [0.24, 9.271, 15.286], [8.26, 7.896, 21.134], [9.264, 0.862, 22.838], [4.778, 2.641, 20.615], [2.1, 1.172, 15.339], [5.852, 0.864, 22.09], [8.05, 2.612, 23.184], [2.908, 7.862, 23.021], [6.742, 6.116, 21.465], [7.647, 0.676, 17.416], [3.412, 6.741, 16.163], [1.579, 9.608, 23.063], [3.869, 7.863, 21.19], [6.742, 2.613, 21.465], [1.572, 2.472, 19.241], [8.048, 6.106, 23.18], [7.262, 6.326, 19.466], [1.367, 6.646, 17.525], [7.22, 2.729, 15.554], [9.966, 2.904, 18.862], [9.266, 4.362, 22.825], [4.699, 0.312, 13.909], [0.198, 4.68, 13.959], [2.904, 0.86, 23.011], [-0.173, 2.604, 22.122], [0.303, 8.03, 19.944], [6.742, 9.614, 21.468], [8.269, 4.314, 21.008], [2.364, 6.208, 21.251], [8.047, 9.608, 23.191], [-0.174, 6.109, 22.124], [-0.174, 9.608, 22.133], [5.852, 7.864, 22.092], [0.539, 4.357, 23.898], [3.771, 4.365, 21.154], [3.832, 0.859, 21.168], [6.265, 9.185, 17.62], [8.96, 1.01, 19.12], [6.562, 2.798, 17.479], [6.838, 9.523, 15.607], [9.264, 7.862, 22.834], [8.869, 7.832, 19.197], [2.906, 4.364, 23.01], [9.818, 5.908, 19.12], [-0.033, 0.981, 16.75], [2.344, 9.583, 21.208], [10.162, 2.812, 14.688], [2.183, 2.617, 17.299], [4.85, 7.514, 14.995], [9.724, 9.644, 18.332], [0.539, 0.862, 23.907], [8.914, 9.951, 16.236], [7.235, 9.483, 19.458], [0.971, 6.542, 14.565], [7.955, 8.116, 17.327], [1.578, 2.609, 23.058], [0.538, 7.856, 23.905], [4.804, 9.621, 20.609], [1.373, 9.657, 19.344], [2.249, 4.411, 19.509], [0.368, 0.837, 19.848], [2.334, 2.573, 21.211], [7.981, 8.32, 11.814], [0.815, 2.469, 16.023], [5.202, 4.214, 17.752], [8.834, 4.367, 19.184], [1.76, 4.195, 12.968], [1.096, 4.362, 15.759], [2.847, 7.876, 19.282], [3.62, 3.281, 14.726], [4.378, 4.031, 12.284], [3.394, 8.048, 17.541], [1.822, 5.956, 16.047], [7.79, 4.453, 17.645], [1.118, 8.285, 13.967], [8.469, 2.445, 14.272], [1.305, 10.371, 16.186], [3.432, 2.147, 16.052], [2.974, 8.738, 13.977], [4.512, 9.03, 16.45], [7.271, 2.4, 19.382], [4.266, 6.322, 13.499]]}, "run_times": ["melt and quench of 2 cells with the learned potential PET-MAD, 64 runs (164 atoms): 2,020 to 6,448 s each on 4 vCPUs (AMD EPYC, Intel Xeon).", "r²SCAN relaxation, 128 runs (164 atoms): 102 to 666 s each on 16 vCPUs (AMD EPYC, Intel Xeon).", "HSE06 single point, 4 runs (164 atoms): 408 to 1,128 s each on 16 vCPUs (AMD EPYC, Intel Xeon)."]}